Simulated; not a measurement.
{"formula": "Cu3In7", "space_group": "Im-3m", "property": "relaxed structure and formation energy", "method": {"name": "r²SCAN", "program": "dft", "known_error": "On alloys and other crystals with few anions or none in our tests, it missed measured formation enthalpies by 0.05 eV per atom and volumes by 1.5% on average. Its competing phases and elements may have used any of our builds. Put on one zero, their energies agreed within 0.13 meV per atom in nine of ten, but about one magnetic run in fifty ended in another state."}, "notes": ["A learned potential took the relaxation's first steps, and DFT finished it. No distortion of lower symmetry was looked for, except any that an order of spins or orbitals brings, so the crystal may be unstable against one.", "The hull is built from a list of measured and predicted phases of these elements, in the same method. Most of those were relaxed by a learned potential and then loosely by DFT, which in a few left the potential's cell as it was.", "In our tests the cohesive energies of 22 transition metals missed by 0.4 eV per atom on average, and a compound carries its elements' errors in proportion.", "The states at the Fermi level are averaged over about 0.1 eV.", "A label such as In1 counts that element's sites, in the structure's order.", "The formation energy is relative to fcc Cu and tetragonal In.", "Our list of phases has no other structure of this formula, so none was compared."], "structure": {"cell": {"a": 9.426}, "sites": [["Cu", "12e", 0.3506, 0, 0], ["In", "12d", 0.25, 0, 0.5], ["In", "16f", 0.1628, 0.1628, 0.1628]], "relaxed_in": "r²SCAN", "before_relaxation": {"source": "a calculated one from the Alexandria database", "space_group": "Im-3m", "cell": {"a": 9.57}, "sites": [["Cu", "12e", 0.3505, 0, 0], ["In", "12d", 0.25, 0, 0.5], ["In", "16f", 0.1626, 0.1626, 0.1626]]}}, "values": {"formation_energy_eV_per_atom": -0.003, "energy_above_hull_meV_per_atom": 67, "cohesive_energy_eV_per_atom": 2.85, "band_gap_eV": 0.0, "states_at_fermi_level_per_eV_per_atom": 0.37, "unenhanced_sommerfeld_coefficient_mJ_per_K2_per_mol_of_atoms": 0.87, "density_g_per_cm3": 7.89, "volume_Å3_per_atom": 20.94, "magnetic_order": "none", "dimensions_of_bonding": 3, "is_polar": false, "nearest_neighbours_Å": {"Cu–In": 2.75}, "neighbours": {"Cu": "8 In (4 at 2.75 and 4 at 2.80 Å) and 1 Cu at 2.82 Å", "In1": "4 Cu at 2.75 Å and 4 In at 3.33 Å", "In2": "3 Cu at 2.80 Å and 4 In (1 at 2.85 and 3 at 3.07 Å)"}, "lowest_mixture_of_other_formulas": [{"formula": "CuIn2", "space_group": "Fm-3m", "share_of_atoms": 0.9, "formation_energy_eV_per_atom": -0.078, "structure_is_by_analogy": true}, {"formula": "In", "share_of_atoms": 0.1}], "energy_above_that_mixture_meV_per_atom": 67}, "notes_on_the_results": {"notes": ["The relaxed crystal is itself among the listed phases, one from Alexandria.", "No lower state came from starting with parallel or opposed spins."]}, "run_times": {"relaxation_and_ground_state": ["The learned potential PET-MAD, first guess at the structure, which DFT may not use (20 atoms): 18 s on 4 vCPUs (AMD EPYC).", "r²SCAN single point, 10 runs: from 8 s (20 atoms, 5×5×5 k-mesh, light settings) to 65 s (20 atoms, 5×5×5 k-mesh, spin-polarised, light settings) on 4 vCPUs, summing to 3.5 min.", "r²SCAN single point, 2 runs (40 atoms, 54 k-points, spin-polarised, light settings): 12 to 19 s each on 16 vCPUs (AMD EPYC).", "r²SCAN relaxation (20 atoms, 5×5×5 k-mesh, 5 steps): 17 s on 4 vCPUs (Intel Xeon 6975P-C).", "r²SCAN single point with band energies (20 atoms, 5×5×5 k-mesh, bands at 29 k-points): 16 s on 4 vCPUs (Intel Xeon 6975P-C).", "Together these used 26 vCPU-minutes."]}}